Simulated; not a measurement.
{"formula": "Pd2Bi2Te", "space_group": "Cmc2_1", "property": "plasma frequency and Fermi velocity", "method": {"name": "r²SCAN", "program": "The DFT code and BoltzTraP2 26.3.1", "known_error": "In our tests on 28 metals, its plasma frequencies missed the measured ones by 13% in the median and were mostly too high, most of all in the magnets Fe and FeSn, at 1.7 and 2.6 times the measured."}, "notes": ["BoltzTraP2 interpolated the bands from 1080 irreducible k-points. The sums over the Fermi surface are at 300 K, without spin–orbit coupling. The plasma frequency is Drude's, unscreened. All electrons are taken to have one mean free path λ, which isn't calculated. Correlations that make electrons heavier are left out."], "structure": {"cell": {"a": 4.283, "b": 20.166, "c": 5.521}, "sites": [["Pd", "4a", 0, 0.1284, 0], ["Pd", "4a", 0, 0.3264, 0.1899], ["Bi", "4a", 0, 0.2716, 0.7041], ["Bi", "4a", 0, 0.4589, 0.4839], ["Te", "4a", 0, 0.107, 0.4916]], "relaxed_in": "r²SCAN", "starting_structure": "a calculated one from the Alexandria database"}, "values": {"plasma_frequency_eV": 3.7, "rms_fermi_velocity_1e5_m_per_s": 5.68, "resistivity_times_mean_free_path_1e-16_ohm_m2": 21.5, "lowest_plasma_frequency_eV": 2.57, "highest_plasma_frequency_eV": 4.28, "resistivity_times_mean_free_path_along_best_axis_1e-16_ohm_m2": 16.2, "resistivity_times_mean_free_path_along_worst_axis_1e-16_ohm_m2": 43.7}, "ground_state": {"method": "r²SCAN", "program": "dft", "energy_above_hull_meV_per_atom": 88, "magnetic_order": "none"}, "notes_on_the_results": {"notes": ["The plasma frequency is 4.28 eV along c, 4.02 along a and 2.57 along b, with a root mean square of 3.70. On their own k-mesh, these sums have 0.39 states per eV and atom at the Fermi level.", "The resistivity times λ is 16.2 × 10⁻¹⁶ Ω m² along c, 18.1 along a and 43.7 along b, with a harmonic mean of 21.5."]}, "run_times": {"this_property": ["r²SCAN single point with band energies, 7 runs (10 atoms, 216 k-points): from 18 s (bands at 68 k-points) to 81 s (bands at 1,080 k-points) on 16 vCPUs (Intel Xeon), summing to 5.9 min.", "BoltzTraP2, band interpolation and Boltzmann transport, 4 runs (10 atoms): from 3 s (7 bands, 68 irreducible k-points) to 10 s (9 bands, 1,080 irreducible k-points) on 4 vCPUs (AMD EPYC), summing to 21 s.", "Together these used 96 vCPU-minutes."]}}